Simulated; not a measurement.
{"material": "amorphous As₃₅Te₅₃S₁₂", "nominal_atomic_percent": {"As": 35.0, "S": 12.0, "Te": 53.0}, "how_its_cells_were_made": "A learned potential (a NEP) cooled 6 melts of about 100 atoms (starting temperature 1200 K) at 0.7 K/ps, under 0.3 GPa, and another, PET-MAD, annealed them. VASP, in r²SCAN+rVV10 without spin, then relaxed each glass's atoms and volume at 0 K. The melts were cooled under a load, which was chosen to bring six trial glasses near their measured densities. So fast a quench leaves more disorder than a real glass has, and the composition may really crystallise or unmix.", "cell": "Number 5 of 6. One cell's values scatter about the glass's.", "atoms_in_the_cell": {"As": 34, "S": 12, "Te": 52}, "structure": {"method": "A learned potential's quench, last relaxed in r²SCAN+rVV10 by our DFT code.", "cubic_cell_side_angstrom": 14.62, "positions_angstrom": {"As": [[11.25, 6.19, 7.55], [8.74, 12.87, 2.14], [0.0, 7.4, 1.89], [4.87, 12.28, 14.38], [8.44, 0.73, 9.34], [3.9, 9.99, 13.76], [2.0, 5.92, 1.66], [8.08, 10.0, 10.09], [9.27, 8.25, 1.0], [13.53, 4.5, 9.38], [14.06, 9.99, 4.42], [7.91, 8.82, 2.98], [3.57, 0.88, 8.1], [4.57, 12.35, 6.81], [1.32, 9.2, 3.02], [3.17, 13.44, 12.97], [8.72, 14.61, 11.73], [0.12, 3.52, 3.42], [8.25, 8.59, 6.42], [7.79, 10.67, 7.73], [7.78, 6.64, 7.96], [6.51, 10.31, 1.58], [12.8, 6.15, 12.51], [10.88, 3.76, 4.01], [14.42, 8.66, 14.33], [1.29, 4.97, 10.08], [4.34, 5.51, 8.16], [9.22, 2.02, 1.01], [2.0, 8.28, 10.79], [7.37, 1.92, 12.55], [2.65, 2.58, 5.23], [10.49, 9.48, 9.92], [11.21, 12.17, 7.18], [10.31, 6.84, 3.85]], "S": [[2.9, 0.46, 5.94], [9.67, 6.35, 9.14], [5.53, 10.57, 7.89], [12.21, 5.59, 4.17], [1.72, 1.89, 3.29], [5.22, 13.96, 8.23], [1.5, 5.28, 3.83], [9.69, 6.13, 1.75], [12.73, 4.14, 11.49], [8.23, 11.43, 0.49], [2.15, 4.85, 7.98], [12.97, 6.66, 9.05]], "Te": [[13.79, 12.83, 2.27], [9.72, 3.09, 13.33], [5.72, 3.43, 7.27], [9.02, 0.8, 4.25], [6.16, 0.74, 4.32], [3.71, 12.76, 2.12], [1.83, 0.38, 0.02], [10.49, 14.3, 0.57], [0.08, 8.33, 6.34], [5.99, 12.03, 3.6], [1.05, 10.75, 0.9], [10.9, 12.1, 9.8], [10.65, 9.49, 12.56], [6.44, 6.66, 2.48], [12.85, 12.64, 13.3], [1.48, 2.5, 10.94], [6.71, 12.89, 11.42], [4.86, 5.06, 11.54], [0.48, 12.4, 4.73], [14.32, 9.48, 10.47], [4.15, 8.17, 2.84], [6.85, 0.84, 0.54], [1.79, 7.34, 13.24], [10.23, 6.78, 12.73], [5.91, 6.07, 14.12], [3.55, 10.49, 11.2], [6.27, 8.79, 13.45], [5.26, 3.06, 0.94], [0.55, 11.65, 12.0], [10.89, 8.72, 6.61], [12.07, 0.6, 3.07], [13.21, 13.84, 7.33], [2.11, 11.76, 7.8], [1.76, 14.02, 9.39], [8.9, 5.0, 5.26], [12.05, 2.03, 5.72], [3.49, 3.09, 13.0], [10.21, 11.23, 3.72], [14.22, 0.46, 12.96], [8.87, 13.24, 6.13], [12.62, 5.14, 0.31], [0.5, 3.98, 0.4], [7.15, 2.98, 10.0], [2.77, 8.69, 6.95], [11.43, 9.57, 1.8], [5.2, 3.36, 4.39], [12.66, 0.73, 9.64], [4.37, 6.77, 5.77], [10.47, 2.33, 9.17], [14.41, 3.41, 6.19], [6.62, 7.81, 10.02], [4.92, 0.43, 11.75]]}}, "density": {"method": "The volume that VASP's r²SCAN+rVV10 gave after the learned potential's quench.", "known_error": "It was about 4% under the measured density in 32 chalcogenide glasses and films.", "g_per_cm3": 5.08}, "thermal_conductivity": {"method": "Calculated by the harmonic theory of Allen and Feldman, in r²SCAN+rVV10 without spin, by our plane-wave PAW DFT code. That relaxed the cell's atoms again at its volume, to 0.003 eV/Å, and found its force constants by perturbation theory, at 300 eV and Γ. They were interpolated to 4×4×4 wavevectors, with the long-ranged forces of the Born charges. A mode's diffusivity sums its couplings to the others by the heat flux, and we gave that sum's delta function a Gaussian's standard deviation of 0.33 meV, which is four spacings of the lower half of the modes. The modes have Bose–Einstein statistics, and the structure is frozen at every temperature. Anharmonicity, the long free paths of sound waves, any electrons' heat and a film's interfaces are left out.", "known_error": "It usually reads low, and it failed its check on changes. For about 35 chalcogenide glasses and films at room temperature, it gave a median of about 0.75 of the measured value, and 0.6 to 1.15 for eight in ten. Most bulk selenides read about 0.7, as did Ge₂Sb₂Te₅, the best-measured film, while one laboratory's films and two Te-rich glasses mostly read high. It followed the changes among bulk Ge–Ga–Se glasses, but among like tellurides it did worse than assuming none. Other temperatures are unchecked, and many such glasses soften or crystallise below 600 K.", "at_300_k_w_per_m_k": 0.139, "along_x_y_and_z_at_300_k_w_per_m_k": [0.129, 0.144, 0.143], "by_temperature_w_per_m_k": {"100 K": 0.13, "150 K": 0.135, "200 K": 0.137, "250 K": 0.138, "300 K": 0.139, "400 K": 0.139, "500 K": 0.14, "600 K": 0.14}}, "dielectric_response": {"method": "Perturbation theory in r²SCAN+rVV10 by our DFT code, on one shifted k-point, with the ions' part from the harmonic modes at Γ. One soft mode can dominate that part in a cell.", "known_error": "These weren't checked against measurements, and defect levels in a quenched cell's gap can inflate them. In 99 chalcogenide cells the electronic constant was a median 6% above that of a method in VASP, and the static one 9%. In this cell, the program warned that the k-points may be too few for this response.", "electronic_dielectric_constant": 17.0, "static_dielectric_constant": 36.5, "mean_born_charges_e": {"As": 1.38, "S": -1.64, "Te": -0.52}}, "run_times": ["r²SCAN+rVV10 relaxation, perturbation theory with a field and Allen–Feldman sums in our DFT code (98 atoms): 1,012 s on 16 vCPUs (AMD EPYC)."]}